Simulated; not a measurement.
{"formula": "TiNbIrPt", "space_group": "Pmmm", "property": "Bader charges", "method": {"name": "r²SCAN, with Bader's analysis of the density", "program": "our DFT code", "known_error": "In our tests on over 100 crystals, our DFT code's and VASP's mean charges of an element differed by 0.01 e in the median, and by about 0.3 e at most, in perchlorates, where our DFT code's match a calculation with all the electrons."}, "notes": ["A Bader charge is not an oxidation state: in a salt it's usually smaller, and in an alloy it also counts how the atoms share the space.", "Our own script averages the atoms' charges, and gives any maximum of the density on a bond between two like atoms of a non-metal or metalloid to those atoms.", "Electrons between the atoms, as in an electride, count as an atom's unless the density has a maximum there.", "The values leave out spin–orbit coupling."], "values": {"mean_charges_e": {"Ti": 1.41, "Nb": 1.17, "Ir": -1.24, "Pt": -1.34}, "mean_basin_volumes_Å3": {"Ti": 9.4, "Nb": 13.2, "Ir": 19.7, "Pt": 19.8}}, "structure": {"cell": {"a": 3.873, "b": 3.949, "c": 4.062}, "sites": [["Ti", "1a", 0, 0, 0], ["Nb", "1g", 0, 0.5, 0.5], ["Ir", "1d", 0.5, 0, 0.5], ["Pt", "1f", 0.5, 0.5, 0]], "relaxed_in": "r²SCAN", "starting_structure": "a calculated one from the Alexandria database"}, "ground_state": {"method": "r²SCAN", "program": "our DFT code", "energy_above_hull_meV_per_atom": 84, "magnetic_order": "none"}, "run_times": {"this_property": ["Our DFT code, r²SCAN single point with Bader charges (4 atoms, 3,432 k-points): 48 s on 4 vCPUs (Intel Xeon)."]}}